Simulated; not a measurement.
{"formula": "Sr3MgAu3", "space_group": "C2/m", "property": "Bader charges", "method": {"name": "r²SCAN, with Bader's analysis of the density", "program": "our DFT code", "known_error": "In our tests on over 100 crystals, our DFT code's and VASP's mean charges of an element differed by 0.01 e in the median, and by about 0.3 e at most, in perchlorates, where our DFT code's match a calculation with all the electrons."}, "notes": ["Sites are numbered by element in the order of the structure's list, and are given only where an element's atoms differ by 0.05 e or more.", "A Bader charge is not an oxidation state: in a salt it's usually smaller, and in an alloy it also counts how the atoms share the space.", "Our own script averages the atoms' charges, and gives any maximum of the density on a bond between two like atoms of a non-metal or metalloid to those atoms.", "Electrons between the atoms, as in an electride, count as an atom's unless the density has a maximum there.", "The values leave out spin–orbit coupling."], "values": {"mean_charges_e": {"Sr": 1.33, "Mg": 1.32, "Au": -1.77}, "charges_of_unlike_sites_e": {"Au1": -2.12, "Au2": -1.4, "Au3": -1.79}, "mean_basin_volumes_Å3": {"Sr": 21.8, "Mg": 9.6, "Au": 41.5}}, "structure": {"cell": {"a": 12.218, "b": 4.47, "c": 15.608, "beta": 110.64}, "sites": [["Sr", "4i", 0.014, 0, 0.3785], ["Sr", "4i", 0.1027, 0, 0.922], ["Sr", "4i", 0.2376, 0, 0.2287], ["Mg", "4i", 0.2625, 0, 0.5853], ["Au", "4i", 0.3724, 0, 0.4554], ["Au", "4i", 0.3878, 0, 0.9237], ["Au", "4i", 0.4579, 0, 0.7607]], "relaxed_in": "r²SCAN", "starting_structure": "a calculated one from the Alexandria database"}, "ground_state": {"method": "r²SCAN", "program": "our DFT code", "energy_above_hull_meV_per_atom": 23, "magnetic_order": "none"}, "run_times": {"this_property": ["Our DFT code, r²SCAN single point with Bader charges (14 atoms, 240 k-points): 23 s on 16 vCPUs (AMD EPYC)."]}}